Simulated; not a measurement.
{"formula": "Nb2O5", "space_group": "C2/c", "property": "a dopant's or impurity's charge states, levels and formation energy", "of": {"defect": "interstitial P"}, "series": ["Guests between the atoms in Nb2O5 (C2/c)", "P between the atoms in different crystals"], "results": {"r²SCAN": {"method": {"name": "r²SCAN supercell at one k-point, searched from several starting structures in PBEsol, corrected for its size, and set against HSE06's band edges, with the energies of the states that are stable or nearly so from a larger supercell of 168 atoms", "program": "VASP 6.6.1 for the supercells and the alignment of the band edges, and our DFT code for the host's permittivities, gap in HSE06 and competing phases, with our own scripts for the search, the relaxations and the size correction", "known_error": "As it's run here, against 10 measured levels of interstitials (all in Si or Ge), this method was 0.08 eV off on average, or 7% of the gap (18% at worst), where guessing mid-gap is 27% off. Any that it didn't find in the gap (2) count as at its edge. That passed our mark. The tests of the method as it's run here weren't blind: the calculation, and our rules for which values count, were refined after results on those cases had been seen, though nothing was fitted to them. Formation energies were checked only for 8 interstitial 3d metals in Si, and were 0.43 eV (16%) from measured ones on average, and mostly too low.", "formation_energies": "They are VASP's, all raised by 0.32 eV, which is our DFT code's difference from it on single points at a charge of +5, each with its own elements. That is because VASP's PAW files here are lighter. At a charge of +4 the shifted energy still lies about 0.11 eV below our DFT code's. The codes' difference can change with the guest's valence and bonds, so at another charge most of that shift may not apply."}, "values": {"host_band_gap_in_HSE06_eV": 4.06, "stable_charges": null, "transition_levels": [{"charges": "+5/+4", "above_valence_band_eV": 3.13, "below_conduction_band_eV": 0.93}, {"charges": "+4/+3", "above_valence_band_eV": null, "below_conduction_band_eV": null}], "formation_energy_with_fermi_level_at_valence_band_top_eV": {"+5": -13.4, "+4": -10.27, "+3": null}, "formation_energy_with_fermi_level_in_mid_gap_eV": -3.25, "growth_for_these_energies": {"favours_the_defect": "most", "chemical_potentials_from_elements_at_0_K_eV": {"P": -1.0}, "in_equilibrium_with": ["solid Nb₉O₂₁(PO₄) from the Materials Project", "solid Nb₁₂O₂₉ from the Materials Project"]}, "unpaired_electrons": {"+5": 0, "+4": 1}, "capture_of_a_carrier": {"charge_before": 4, "captures": "hole", "zero_phonon_line_eV": 3.13, "relaxation_energy_eV": 0.8, "mean_phonon_energy_meV": 78, "huang_rhys_factor": 10.2, "classical_barrier_to_nonradiative_capture_eV": 1.7, "emission_peak_if_radiative_eV": 2.33, "emission_width_at_300_K_eV": 0.62}}, "bader_charges": {"method": "Bader's partition of r²SCAN's density in our DFT code, on VASP's structures and spins, in units of e. They are usually much smaller than formal charges.", "by_the_cell's_charge": {"+5": {"guest": 3.8, "nearest_neighbours": [{"element": "O", "count": 6, "mean_charge": -1.36, "in_the_perfect_crystal": -1.12}]}, "+4": {"guest": 3.79, "nearest_neighbours": [{"element": "O", "count": 6, "mean_charge": -1.36, "in_the_perfect_crystal": -1.12}]}, "+2": {"guest": 2.65, "nearest_neighbours": [{"element": "O", "count": 3, "mean_charge": -1.48, "in_the_perfect_crystal": -1.09}]}, "−1": {"guest": 0.5, "nearest_neighbours": [{"element": "O", "count": 2, "mean_charge": -1.23, "in_the_perfect_crystal": -1.1}]}}}, "second_code": {"method": "Our DFT code repeated the stable states in r²SCAN as single points on VASP's structures and spins, with its own PAW files and its own energies of the elements. It then searched each for a lower electronic state, with the spin free and the atoms held. The structures, the band edges, any change in a larger supercell and any hydrogen-like estimate are taken from the first calculation, so those aren't checked.", "levels_above_valence_band": {"(+5/+4)": {"VASP_eV": 3.13, "dft_eV": 3.24, "difference_as_percent_of_the_gap": 2.7}}, "formation_energy_from_the_elements_in_mid_gap": {"VASP_eV": -4.57, "dft_eV": -4.25, "difference_as_percent": 7.0}, "search_by_charge": {"+5": "It found no state more than 0.05 eV lower.", "+4": "It found no state more than 0.05 eV lower.", "+2": "It found no state more than 0.05 eV lower.", "−1": "It found no state more than 0.05 eV lower."}}}, "HSE06": {"method": {"name": "HSE06 supercell at one k-point, with the atoms relaxed from where r²SCAN left them after a search in PBEsol, and corrected for its size, with r²SCAN's changes of energy in a larger supercell of 168 atoms", "program": "Our DFT code, after the semilocal runs in VASP 6.6.1, with our own scripts for the search, the relaxations and the size correction", "known_error": "As it's run here, against 9 measured levels of interstitials (all in Si or Ge), this method was 0.13 eV off on average, or 12% of the gap (28% at worst), where guessing mid-gap is 26% off. Any that it didn't find in the gap (2) count as at its edge. That missed our pass mark, since it lacked over a fifth of the levels. It gave no value for 1 more. The tests of the method as it's run here weren't blind: the calculation, and our rules for which values count, were refined after results on those cases had been seen, though nothing was fitted to them."}, "values": {"host_band_gap_eV": 4.08, "stable_charges": null, "transition_levels": [{"charges": "+5/+4", "above_valence_band_eV": 3.14, "below_conduction_band_eV": 0.94}, {"charges": "+4/+2", "above_valence_band_eV": null, "below_conduction_band_eV": null}, {"charges": "+2/-1", "above_valence_band_eV": null, "below_conduction_band_eV": null}]}}, "DD-RSH-CAM": {"method": {"name": "DD-RSH-CAM supercell at one k-point, with the atoms relaxed from where r²SCAN left them after a search in PBEsol, and corrected for its size, with r²SCAN's changes of energy in a larger supercell of 168 atoms", "program": "Our DFT code, after the semilocal runs in VASP 6.6.1, with our own scripts for the search, the relaxations and the size correction", "known_error": "As it's run here, against 9 measured levels of interstitials (all in Si or Ge), this method was 0.23 eV off on average, or 20% of the gap (54% at worst), and mostly too high, where guessing mid-gap is 26% off. Any that it didn't find in the gap (2) count as at its edge. That missed our pass mark, since it lacked over a fifth of the levels. It gave no value for 1 more. The tests of the method as it's run here weren't blind: the calculation, and our rules for which values count, were refined after results on those cases had been seen, though nothing was fitted to them."}, "values": {"host_band_gap_eV": 4.82, "stable_charges": null, "transition_levels": [{"charges": "+5/+4", "above_valence_band_eV": 3.59, "below_conduction_band_eV": 1.23}, {"charges": "+4/+2", "above_valence_band_eV": 4.33, "below_conduction_band_eV": 0.49}, {"charges": "+2/+1", "above_valence_band_eV": 4.34, "below_conduction_band_eV": 0.47}, {"charges": "+1/-1", "above_valence_band_eV": null, "below_conduction_band_eV": null}]}}}, "formation_energy_from_the_elements_in_mid_gap": {"about": "The guest comes from its element at 0 K, and any atom that it replaces returns to its own, so no compound limits their chemical potentials. The Fermi level is in the middle of HSE06's gap, and each method has its own lowest charge there. The elements have r²SCAN's structures and magnetic orders in each method, but for weak moments and moves worth under 0.05 eV, and any change that r²SCAN found in a larger supercell is added in each. Unless it's noted otherwise, the r²SCAN and rev-vdW-DF2 values are VASP's, shifted by our DFT code's difference from it on single points in r²SCAN. The HSE06 value comes from the same code and supercells as its levels, with no dispersion forces. The rev-vdW-DF2 value comes from single points in VASP on r²SCAN's structures and spins, at each charge within 0.5 eV of the lowest in r²SCAN. HSE06's and rev-vdW-DF2's formation energies haven't been checked against measurements. The shift of VASP's values is 0.32 eV upwards.", "r²SCAN": {"program": "VASP, shifted towards our DFT code", "charge": 5, "energy_eV": -4.25}, "HSE06": {"program": "our DFT code", "charge": 5, "energy_eV": -4.55, "by_charge_with_fermi_level_at_valence_band_top_eV": {"+5": -14.75, "+4": -11.61}}, "rev-vdW-DF2": {"program": "VASP, shifted towards our DFT code", "charge": 5, "energy_eV": -3.64}, "agreement": {"on_the_sign": "they agree", "spread_eV": 0.91, "spread_as_percent_of_the_mean_size": 22}}, "explaining_quantities": {"about": "These are for the first supercell, and the charges that came out stable, except those whose energy is only an estimate. Each functional relaxes from the last one's structure, and stops once it's predicted to gain under 8 meV more (16 in r²SCAN, after its first step), so distances may be a few hundredths of an Å off its own minimum, or still the last one's. One k-point can split bonds that should be equal, by as much as 6% for a soft centre in a narrow gap, and so a splitting of that size doesn't show a real distortion. A guest's move off its site may be false too. Orbitals are Kohn–Sham ones at the supercell's one k-point, which misses the band edges, and count from that functional's own valence-band top with no correction for the cell's charge, so they aren't transition levels. The nearest atoms needn't all be bonded.", "host_band_edges_on_r²SCAN's_structure_with_the_mean_potentials_aligned": {"r²SCAN": {"valence_band_top_eV": 0.0, "conduction_band_bottom_eV": 3.01}, "HSE06": {"valence_band_top_eV": -0.7, "conduction_band_bottom_eV": 3.36}}, "host_static_permittivity_in_r²SCAN_principal_values": [17.1, 30.3, 58.0], "r²SCAN": {"moments_and_shares": "within VASP's atomic spheres", "by_charge": {"+5": {"is_settled": false, "nearest_atoms_Å": {"O": [1.66, 1.67, 1.7, 1.71, 1.77, 1.79]}, "largest_move_of_a_host_atom_Å": 0.48, "the_cell's_moment_μB": 0, "highest_filled_orbital": {"eV": -0.09, "percent_on_the_guest": 0}, "lowest_empty_orbital": {"eV": 3.05, "percent_on_the_guest": 1}}, "+4": {"is_settled": false, "nearest_atoms_Å": {"O": [1.67, 1.67, 1.69, 1.71, 1.75, 1.81]}, "largest_move_of_a_host_atom_Å": 0.49, "the_cell's_moment_μB": 1, "moment_on_the_guest_μB": 0.02, "highest_filled_orbital": {"eV": 2.54, "percent_on_the_guest": 2}, "lowest_empty_orbital": {"eV": 3.06, "percent_on_the_guest": 1}}, "+2": {"is_settled": false, "nearest_atoms_Å": {"O": [1.56, 1.58, 1.62, 2.36]}, "largest_move_of_a_host_atom_Å": 0.43, "the_cell's_moment_μB": 1, "moment_on_the_guest_μB": 0.0, "highest_filled_orbital": {"eV": 2.81, "percent_on_the_guest": 0}, "lowest_empty_orbital": {"eV": 3.11, "percent_on_the_guest": 0}}, "-1": {"is_settled": false, "nearest_atoms_Å": {"O": [1.76, 1.97], "Nb": [2.44, 2.52]}, "largest_move_of_a_host_atom_Å": 0.51, "the_cell's_moment_μB": 0, "highest_filled_orbital": {"eV": 2.09, "percent_on_the_guest": 23}, "lowest_empty_orbital": {"eV": 3.1, "percent_on_the_guest": 0}}}}, "HSE06": {"moments_and_shares": "Hirshfeld's and Voronoi's, in our DFT code", "by_charge": {"+5": {"is_settled": false, "nearest_atoms_Å": {"O": [1.68, 1.69, 1.69, 1.72, 1.74, 1.78]}, "largest_move_of_a_host_atom_Å": 0.51, "the_cell's_moment_μB": 0, "highest_filled_orbital": {"eV": -0.14, "percent_on_the_guest": 0}, "lowest_empty_orbital": {"eV": 4.23, "percent_on_the_guest": 1}}, "+4": {"is_settled": false, "nearest_atoms_Å": {"O": [1.67, 1.68, 1.69, 1.73, 1.74, 1.8]}, "largest_move_of_a_host_atom_Å": 0.54, "the_cell's_moment_μB": 1, "moment_on_the_guest_μB": 0.02, "highest_filled_orbital": {"eV": 2.72, "percent_on_the_guest": 1}, "lowest_empty_orbital": {"eV": 4.22, "percent_on_the_guest": 1}}, "+2": {"is_settled": false, "nearest_atoms_Å": {"O": [1.57, 1.58, 1.61, 2.39]}, "largest_move_of_a_host_atom_Å": 0.52, "the_cell's_moment_μB": 1, "moment_on_the_guest_μB": 0.02, "highest_filled_orbital": {"eV": 3.02, "percent_on_the_guest": 1}, "lowest_empty_orbital": {"eV": 4.26, "percent_on_the_guest": 0}}, "-1": {"is_settled": false, "nearest_atoms_Å": {"O": [1.78, 2.01], "Nb": [2.45, 2.53]}, "largest_move_of_a_host_atom_Å": 0.44, "the_cell's_moment_μB": 0, "highest_filled_orbital": {"eV": 2.45, "percent_on_the_guest": 35}, "lowest_empty_orbital": {"eV": 4.24, "percent_on_the_guest": 0}}}}, "DD-RSH-CAM": {"moments_and_shares": "Hirshfeld's and Voronoi's, in our DFT code", "by_charge": {"+5": {"is_settled": false, "nearest_atoms_Å": {"O": [1.67, 1.68, 1.68, 1.72, 1.72, 1.76]}, "largest_move_of_a_host_atom_Å": 0.56, "the_cell's_moment_μB": 0, "highest_filled_orbital": {"eV": -0.13, "percent_on_the_guest": 0}, "lowest_empty_orbital": {"eV": 5.01, "percent_on_the_guest": 1}}, "+4": {"is_settled": false, "nearest_atoms_Å": {"O": [1.66, 1.67, 1.68, 1.72, 1.73, 1.78]}, "largest_move_of_a_host_atom_Å": 0.59, "the_cell's_moment_μB": 1, "moment_on_the_guest_μB": 0.01, "highest_filled_orbital": {"eV": 2.71, "percent_on_the_guest": 1}, "lowest_empty_orbital": {"eV": 5.0, "percent_on_the_guest": 1}}, "+2": {"is_settled": false, "nearest_atoms_Å": {"O": [1.56, 1.57, 1.59, 2.41]}, "largest_move_of_a_host_atom_Å": 0.57, "the_cell's_moment_μB": 1, "moment_on_the_guest_μB": 0.02, "highest_filled_orbital": {"eV": 3.04, "percent_on_the_guest": 1}, "lowest_empty_orbital": {"eV": 5.04, "percent_on_the_guest": 0}}, "+1": {"is_settled": false, "nearest_atoms_Å": {"O": [1.56, 1.57, 1.59, 2.41]}, "largest_move_of_a_host_atom_Å": 0.56, "the_cell's_moment_μB": 0, "highest_filled_orbital": {"eV": 3.46, "percent_on_the_guest": 1}, "lowest_empty_orbital": {"eV": 5.06, "percent_on_the_guest": 0}}, "-1": {"is_settled": false, "nearest_atoms_Å": {"O": [1.76, 2.01], "Nb": [2.43, 2.51]}, "largest_move_of_a_host_atom_Å": 0.4, "the_cell's_moment_μB": 0, "highest_filled_orbital": {"eV": 2.72, "percent_on_the_guest": 36}, "lowest_empty_orbital": {"eV": 5.02, "percent_on_the_guest": 0}}}}}, "structure": {"host": {"relaxed_in": "r²SCAN", "relaxed_by": "our DFT code", "cell": {"a": 12.795, "b": 4.893, "c": 5.577, "beta": 104.55}, "sites": [["Nb", "8f", 0.1403, 0.2423, 0.2512], ["O", "4e", 0, 0.1056, 0.25], ["O", "8f", 0.1099, 0.4453, 0.9734], ["O", "8f", 0.2055, 0.07, 0.6279]], "starting_structure": "a measured one from the Crystallography Open Database"}, "defect_in_r²SCAN": {"supercell_vectors_Å": [[6.397, -7.339, 0.03], [-7.823, -2.446, 5.362], [-4.971, -7.339, -5.421]], "the_16_nearest_atoms_from_the_guest_by_charge_Å": {"+5, not settled": [["O", -0.18, 0.67, -1.51], ["O", 1.49, 0.67, 0.35], ["O", 0.63, -1.46, -0.6], ["O", -0.86, 1.33, 0.66], ["O", 0.02, -0.61, 1.66], ["O", -1.61, -0.77, -0.09], ["Nb", -1.88, -0.03, 2.16], ["Nb", 2.0, -0.01, 2.23], ["Nb", -1.09, 2.7, -0.75], ["Nb", -1.16, -2.69, -0.73], ["O", 0.73, 3.19, -0.66], ["Nb", -0.35, -0.11, -3.36], ["O", -2.79, 1.57, -1.33], ["O", -1.33, -1.64, -2.76], ["Nb", 2.47, -2.38, -0.63], ["O", 2.83, -1.56, 1.42]], "+4, not settled": [["O", -1.49, -0.67, -0.34], ["O", 0.18, -0.67, 1.53], ["O", 0.86, -1.3, -0.65], ["O", -0.63, 1.48, 0.59], ["O", 0.0, 0.63, -1.63], ["O", 1.63, 0.79, 0.1], ["Nb", 1.88, 0.07, -2.15], ["Nb", -1.93, 0.11, -2.26], ["Nb", 1.07, -2.68, 0.74], ["Nb", 1.15, 2.71, 0.72], ["O", -0.75, -3.17, 0.63], ["Nb", 0.33, 0.15, 3.37], ["O", 2.78, -1.56, 1.32], ["O", 1.31, 1.67, 2.73], ["Nb", -2.49, 2.41, 0.59], ["Nb", -2.56, -2.42, 0.63]], "+2, not settled": [["O", 0.41, -0.71, 1.33], ["O", -1.3, -0.68, -0.58], ["O", -0.47, 1.47, 0.48], ["O", 1.34, -1.67, -1.0], ["O", 0.05, 0.87, -2.42], ["O", 2.42, 0.98, -0.08], ["Nb", 1.8, 0.14, -1.89], ["Nb", 1.32, -2.64, 0.57], ["Nb", 1.36, 2.65, 0.59], ["Nb", -1.7, 0.15, -2.55], ["O", -0.52, -3.17, 0.52], ["O", -2.29, -1.47, 2.01], ["Nb", -2.34, 2.43, 0.52], ["O", 1.56, 1.64, 2.56], ["O", -2.62, 1.58, -1.57], ["Nb", -2.34, -2.51, 0.52]], "-1, not settled": [["O", -0.83, -1.36, -0.76], ["O", 0.49, 1.81, 0.61], ["Nb", -0.66, -0.13, -2.35], ["Nb", -1.45, 2.03, 0.32], ["O", 1.52, -1.34, 1.69], ["O", 1.19, 0.51, -2.51], ["O", -1.82, 1.35, -1.72], ["O", -2.58, 0.55, 1.14], ["O", 2.13, -1.79, -1.09], ["O", -1.44, -1.84, 1.96], ["O", -0.3, 0.4, 3.09], ["Nb", 2.33, 2.18, 0.45], ["Nb", -1.45, -2.87, 0.46], ["O", 3.22, 0.54, -0.25], ["Nb", 1.52, -0.3, 3.19], ["O", 0.37, -3.52, 0.45]]}}}, "notes": {"on all the methods": ["Charges from +5 to −3 were calculated, in a supercell of 70 atoms whose images lie 9.7 Å apart. There, at one mean-value k-point, away from Γ, VASP relaxed 132 defect structures with PBEsol, and then, with r²SCAN, the best at each charge that the defect held. A relaxation stops, often at its first step in the second functional, once it is predicted to gain under 4 meV more in the first or 8 meV in the second (16 after its first step), and that gain is counted. One that runs out of steps may have up to 50 meV left. The size correction (after Kumagai and Oba) uses a static permittivity of 17 to 58 by axis. Of the structures in PBEsol, 60 began from random places, at charges of +5, +4, +2, +1 and −1, and 29 of these came to no usable end. Where PBEsol left other forms near the best there, the lowest few were relaxed in r²SCAN too. Last, ten in PBEsol began from the best structure of a nearby charge. That stage found no clearly lower state that is counted. Since the first supercell's size can decide between close structures, two more of them, at a charge of +5, were relaxed in r²SCAN in a larger one too. No clearly lower state came of that.", "Only its likeliest places and some random ones were calculated, so a lower one may have been missed.", "A guest that takes a host atom's site, and leaves that atom between the others, can count as this defect too, but the search often misses such forms. The values aren't compared with those of the two as separate defects, which may cost less.", "Only the nearest neighbours are listed, so longer bonds may be left out.", "Every value leaves out spin–orbit coupling, which in r²SCAN hardly changes the host's gap.", "The host was relaxed with its symmetry kept. On a coarser k-mesh that both codes took, VASP's gap with the supercell's PAW files differs from our DFT code's in HSE06 by −0.085 eV (−2.1%), and in DD-RSH-CAM by −0.088 eV (−1.8%). The conduction-band bottom is set by our DFT code's gap, so depths below it from VASP's cells would change by as much against VASP's own.", "DD-RSH-CAM's share of exact exchange comes from the electronic permittivity in r²SCAN, and wasn't made self-consistent. Fitted to the screening in the random-phase approximation on r²SCAN's bands, its inverse range is 1.41 Å⁻¹.", "The search can still miss a lower structure. In 91 settled defects of a random sample, twelve further random starting structures at each charge that they held lowered the least energy at some Fermi level by over 0.1 eV in 11, in r²SCAN's first supercell. The median of those falls was 0.4 eV (17% of the gap), and the largest 1.9 eV. Counting unstable charges too, 27 of 424 states fell by over 0.1 eV. This record's values include no such further random structures.", "To scale any error here, 0.1 eV is 2.5% of this crystal's gap in HSE06. The tests and other runs of ours that the methods' notes cite mostly used earlier builds of the programs."], "on r²SCAN": ["Aligned by the mean electrostatic potential, HSE06's valence-band top lies 0.70 eV below r²SCAN's, and its conduction-band bottom 0.35 eV above r²SCAN's, whose gap is 3.01 eV with the supercell's settings. Unless it is said below, a deep level stays put while those edges move, so its depth changes by that edge's shift.", "With r²SCAN, VASP also relaxed the states that are stable or nearly so in a larger supercell, of 168 atoms whose images lie 12.8 Å apart, and corrected them likewise. That changed their energies by +0.46 eV at +5, +0.18 eV at +4, +0.04 eV at +3, +0.24 eV at +2, +0.26 eV at +1, −0.07 eV at 0 and −0.03 eV at −1. The results include those changes, while the structures are the first cell's. Any other charge takes the change of the nearest one that was repeated. Counting from the valence-band top, the first cell alone gave (+5/+4) at 3.41 eV; (+4/+2) unsettled at 3.72 eV; (+2/−1) unsettled at 3.90 eV. A still larger cell might move (+5/+4) and the formation energy by up to as much again, either way.", "The level (+4/+3) isn't given: a further electron may well be held like the one before it, but this method can't show how deeply. At a charge of +2 the electron has a wide orbital made of the band's own states, so that electron's energy is counted from the conduction-band bottom, and moves with it from r²SCAN to HSE06.", "At a charge of −1, it has 2 O at 1.76 to 1.97 Å. At a charge of +2, with one unpaired electron and 46% of the atoms' spin on two Nb, it has 3 O at 1.56 to 1.62 Å. At a charge of +4, with one unpaired electron and 69% of the atoms' spin on one Nb, it has 6 O at 1.67 to 1.81 Å. At a charge of +5, it has 6 O at 1.66 to 1.79 Å.", "At a charge of +3 it or the atoms near it can rearrange, but the best such structure that was found misses being stable by 0.57 eV where it comes nearest: it has 3 O at 1.63 to 1.70 Å.", "From its element at 0 K, whatever else that would form, it costs 1.00 eV less.", "At a charge of +4 the defect can capture a hole from the valence-band top, which frees 3.13 eV. The atoms then move, by 2.3 amu^½ Å in mass-weighted distance, and give 0.80 eV to phonons, so the emission peaks at 2.33 eV. That relaxation includes its change of −0.17 eV from the first supercell to the larger one in r²SCAN, since that cell changed the two charges' energies unequally. Of the first supercell's 0.97 eV, 0.48 eV is the correction for the cell's size, mostly for the ions' polarisation beyond it. The motion and its forces are only those within the cell. By the forces that set off that motion, the phonons' mean energy is 78 meV, and so the Huang–Rhys factor is 10. That makes the band 0.59 eV wide at half its height in the cold, and 0.62 eV at 300 K. The two states' parabolas cross 1.7 eV up, which is the classical barrier to capture without light. Any error in HSE06's gap passes into these energies. Stiff modes rule the phonons' mean energy, so the Huang–Rhys factor is a lower bound. The hole is taken from its band's edge, though by this method it first traps itself in this crystal, by 0.42 eV, which would lower the zero-phonon line by as much. In our tests of an earlier version of this method in GaN, emission peaks were 0.15 to 0.9 eV too low, or 4 to 26% of its gap.", "At a charge of +5 the correction for the cell's size is 1.8 eV. It takes the charge as a point, and hasn't been tested here at so high a charge, so what rests on that state is less sure than usual. No sure result came of the search for a distortion that traps an electron at a charge of +1, so a lower state at a charge of 0 may have been missed.", "These further numbers aren't settled. By r²SCAN's own states, at +5, +4, +3, +2, +1, 0 and −1, (+4/+2) lies 0.31 eV below the conduction-band bottom, (+2/−1) lies 0.25 eV below the conduction-band bottom, (+1/0) lies 0.03 eV inside the conduction band, (+2/+1) lies 0.05 eV inside the conduction band and (+4/+3) lies 0.26 eV inside the conduction band. A carrier in a wide orbital is counted from its band edge there, and moves with it from r²SCAN to HSE06. The energy of so spread an electron depends on the cell. At its one k-point, the perfect crystal's lowest empty level lies 0.09 eV above the conduction-band bottom.", "Whether a charge more negative than +3 is stable isn't known, since that turns on an energy that this method can't give.", "These numbers aren't settled, and are only for information. The charges that came out stable are +5, +4, +2 and −1. With the Fermi level at the valence-band top, the formation energy came out at −6.46 eV or less at a charge of +3, −2.77 eV at +2 and 8.66 eV at −1. A bound isn't a run's energy, but that of the next charge with a weakly bound carrier added. Counted from the valence-band top, the runs put the level (+4/+2) at 3.75 eV and the level (+2/−1) at 3.81 eV.", "O₂ is taken as no richer than at 1000 K and 1 bar, and all else is at 0 K. With the Fermi level less than 2.68 eV above the valence-band top its energy is below zero, so it would form until it had pushed the Fermi level back.", "The size correction reaches 1.8 eV in the first supercell, so the energy at a charge of +5 is less sure. In such a compound of Nb, HSE06's gap may be too wide as well as too narrow, and the levels' depths err with it. The edges' error also passes into the formation energies of charged states, and of those with a shallow or localised carrier.", "The chemical potentials rest on energies at 0 K in r²SCAN, by our DFT code, of the elements, the host and any competing phases, each relaxed within its symmetry and searched for lower magnetic states in small cells. Those phases were picked from lists of known and predicted crystals by earlier calculations and learned potentials' estimates, so one may have been missed. Unmeasured cells that seem to be only the host with a little of the guest weren't counted.", "Between the charges +5 and +4 this P's Bader charge changes by only 0.01 e, so the carriers that make that difference probably lie mostly on the host's atoms."], "on HSE06": ["Our DFT code then relaxed the perfect cell and seven of the defect's structures in HSE06, on the same lattice. The perfect cell's atoms moved by up to 0.11 Å, which gained 1.05 eV, and the defect's structures were given the same moves beforehand. The valence-band top and the gap of 4.08 eV are HSE06's by our DFT code for the crystal's own cell, whose atoms were relaxed likewise, but on a k-mesh and with its symmetry kept. That widened the gap by 0.02 eV.", "At each structure's end our DFT code searched for a lower electronic state, with the net spin free. The atoms were held in that search, so it can miss a state that is lower only once they have moved. At a charge of +1 the state that counts is that search's, with opposed moments and no net spin, and lies 0.21 eV below the state with no net spin from which the search began, which is part of its gain on relaxing.", "With r²SCAN, VASP also relaxed the states that are stable or nearly so in a larger supercell, of 168 atoms whose images lie 12.8 Å apart, and corrected them likewise. That changed their energies by +0.46 eV at +5, +0.18 eV at +4, +0.04 eV at +3, +0.24 eV at +2, +0.26 eV at +1, −0.07 eV at 0 and −0.03 eV at −1. HSE06 wasn't run in that cell, and its energies at those charges are given the same changes. A still larger cell might move a level by up to as much again, either way. Any other charge takes the change of the nearest one that was repeated.", "Whatever that state's energy, the charges +4 and +2 cross 3.72 eV above the valence-band top and 0.36 eV below the conduction-band bottom. The charge of +2 may not be stable at all, since the state at a charge of +3 may lie lower. (+2/−1) isn't settled: at a charge of 0, no sure result came of the search for a distortion that traps its electron. The charge of −1 may not be stable at all, since the state at a charge of 0 may lie lower.", "Counting from the valence-band top, the study from r²SCAN's energies, in HSE06's gap of 4.06 eV on r²SCAN's structure, has (+5/+4) at 3.13 eV; (+4/+2) unsettled at 3.75 eV; (+2/−1) unsettled at 3.81 eV. Not all of that study's levels are settled.", "At a charge of −1, it has 2 O at 1.78 to 2.01 Å. At a charge of +2, with one unpaired electron and 62% of the atoms' spin on one Nb, it has 3 O at 1.57 to 1.61 Å. At a charge of +4, with one unpaired electron and 77% of the atoms' spin on one Nb, it has 6 O at 1.67 to 1.80 Å. At a charge of +5, it has 6 O at 1.68 to 1.78 Å.", "At a charge of +3 it can rearrange, but the best such structure that was found misses being stable by 0.37 eV where it comes nearest: it has 3 O at 1.65 to 1.68 Å.", "The defect's own relaxation in HSE06 gained 0.32 eV at +5, 0.36 eV at +4, 0.21 eV at +3, 0.49 eV at +2, 0.71 eV at +1, 0.13 eV at 0 and 0.12 eV at −1.", "That relaxation includes its change of −0.17 eV from the first supercell to the larger one in r²SCAN, since that cell changed the two charges' energies unequally. Of the first supercell's 1.14 eV, 0.49 eV is the correction for the cell's size, mostly for the ions' polarisation beyond it. The motion and its forces are only those within the cell. By the forces that set off that motion, the phonons' mean energy is 79 meV, and so the Huang–Rhys factor is 12. That makes the band 0.65 eV wide at half its height in the cold, and 0.68 eV at 300 K. The two states' parabolas cross 1.2 eV up, which is the classical barrier to capture without light. Any error in HSE06's gap passes into these energies. Stiff modes rule the phonons' mean energy, so the Huang–Rhys factor is a lower bound. This hybrid's light, as it's calculated here, wasn't checked against measurement.", "At a charge of +5 the correction for the cell's size is 0.5 eV. It takes the charge as a point, and hasn't been tested here at so high a charge, so what rests on that state is less sure than usual. No sure result came of the search for a distortion that traps an electron at a charge of +1, so a lower state at a charge of 0 may have been missed.", "These further numbers aren't settled. By HSE06's own states, at +5, +4, +3, +2, +1, 0 and −1, (+2/−1) lies 0.24 eV below the conduction-band bottom, (+4/+3) lies 0.00 eV inside the conduction band and (+1/0) lies 0.31 eV inside the conduction band.", "In such a compound of Nb, HSE06's gap may be too wide as well as too narrow, and the levels' depths err with it."], "on DD-RSH-CAM": ["Our DFT code then relaxed the perfect cell and seven of the defect's structures in DD-RSH-CAM, on the same lattice. The perfect cell's atoms moved by up to 0.15 Å, which gained 1.88 eV, and the defect's structures were given the same moves beforehand. The valence-band top and the gap of 4.82 eV are DD-RSH-CAM's by our DFT code for the crystal's own cell, whose atoms were relaxed likewise, but on a k-mesh and with its symmetry kept. That hardly changed the gap. DD-RSH-CAM's share of exact exchange falls from 100% at short range to 18% at long range, which is the inverse of the crystal's electronic permittivity, and is half way between at 0.3 Å. Where a band edge is made of d levels whose shell isn't full, DD-RSH-CAM's gap can be far too wide: by 1 to 3 eV in the monoxides from MnO to NiO (Liu et al., 2020, J. Phys.: Condens. Matter 32, 015502). In our tests it is 0.7 eV too wide in TiO₂, whose shell is empty, and in LiCoO₂, whose cobalt has no moment, it is 6.5 eV where HSE06 gives 4.2.", "At each structure's end our DFT code searched for a lower electronic state, with the net spin free. The atoms were held in that search, so it can miss a state that is lower only once they have moved. At a charge of +1 the state that counts is that search's, with opposed moments and no net spin, and lies 0.36 eV below the state with no net spin from which the search began, which is part of its gain on relaxing.", "With r²SCAN, VASP also relaxed the states that are stable or nearly so in a larger supercell, of 168 atoms whose images lie 12.8 Å apart, and corrected them likewise. That changed their energies by +0.46 eV at +5, +0.18 eV at +4, +0.04 eV at +3, +0.24 eV at +2, +0.26 eV at +1, −0.07 eV at 0 and −0.03 eV at −1. DD-RSH-CAM wasn't run in that cell, and its energies at those charges are given the same changes. A still larger cell might move a level by up to as much again, either way. Any other charge takes the change of the nearest one that was repeated.", "It takes more than one electron at once (negative U), and there the charge +3 lies 0.40 eV higher. (+2/+1) lies 4.34 eV above the valence-band top and 0.47 eV below the conduction-band bottom. (+1/−1) isn't settled: at a charge of 0, no sure result came of the search for a distortion that traps its electron. Whatever that state's energy, the charges +1 and −1 cross 4.49 eV above the valence-band top and 0.33 eV below the conduction-band bottom, so the donor level is at least that deep. The charge of −1 may not be stable at all, since the state at a charge of 0 may lie lower.", "Counting from the valence-band top, the study from r²SCAN's energies, in HSE06's gap of 4.1 eV, has (+5/+4) at 3.13 eV; (+4/+2) unsettled at 3.75 eV; (+2/−1) unsettled at 3.81 eV. That puts (+5/+4) 0.93 eV below HSE06's conduction-band bottom. Not all of that study's levels are settled.", "At a charge of −1, it has 2 O at 1.76 to 2.01 Å. At a charge of +1, it has 3 O at 1.56 to 1.59 Å. At a charge of +2, with one unpaired electron and 67% of the atoms' spin on one Nb, it has 3 O at 1.56 to 1.59 Å. At a charge of +4, with one unpaired electron and 78% of the atoms' spin on one Nb, it has 6 O at 1.66 to 1.78 Å. At a charge of +5, it has 6 O at 1.67 to 1.76 Å.", "At a charge of +3 it can rearrange, but the best such structure that was found misses being stable by 0.40 eV where it comes nearest: it has 3 O at 1.62 to 1.65 Å.", "The defect's own relaxation in DD-RSH-CAM gained 0.65 eV at +5, 0.71 eV at +4, 0.36 eV at +3, 1.00 eV at +2, 1.32 eV at +1, 0.27 eV at 0 and 0.24 eV at −1.", "That relaxation includes its change of −0.17 eV from the first supercell to the larger one in r²SCAN, since that cell changed the two charges' energies unequally. Of the first supercell's 1.24 eV, 0.51 eV is the correction for the cell's size, mostly for the ions' polarisation beyond it. The motion and its forces are only those within the cell. By the forces that set off that motion, the phonons' mean energy is 81 meV, and so the Huang–Rhys factor is 13. That makes the band 0.69 eV wide at half its height in the cold, and 0.72 eV at 300 K. The two states' parabolas cross 1.5 eV up, which is the classical barrier to capture without light. Any error in DD-RSH-CAM's gap passes into these energies. Stiff modes rule the phonons' mean energy, so the Huang–Rhys factor is a lower bound. This hybrid's light, as it's calculated here, wasn't checked against measurement.", "At a charge of +5 the correction for the cell's size is 0.5 eV. It takes the charge as a point, and hasn't been tested here at so high a charge, so what rests on that state is less sure than usual. No sure result came of the search for a distortion that traps an electron at a charge of +1, so a lower state at a charge of 0 may have been missed.", "These further numbers aren't settled. By DD-RSH-CAM's own states, at +5, +4, +3, +2, +1, 0 and −1, (+1/0) lies 0.34 eV inside the conduction band."]}, "run_times": ["HSE06 single point, with a search for lower states, in our DFT code, 2 runs (70 to 71 atoms): 198 to 276 s each on 8 vCPUs (AMD EPYC, Intel Xeon).", "HSE06 relaxation, with a search for lower states, in our DFT code, 9 runs (70 to 71 atoms): 216 to 3,751 s each on 8 vCPUs (AMD EPYC, Intel Xeon).", "HSE06 band edges of the host in our DFT code (14 atoms): 23 s on 16 vCPUs (AMD EPYC).", "HSE06 relaxation of the host's own cell in our DFT code (14 atoms): 71 s on 8 vCPUs (AMD EPYC).", "HSE06 band edges of the host in our DFT code (14 atoms): 105 s on 8 vCPUs (Intel Xeon).", "DD-RSH-CAM single point, with a search for lower states, in our DFT code, 2 runs (70 to 71 atoms): 445 to 458 s each on 8 vCPUs (AMD EPYC).", "DD-RSH-CAM relaxation, with a search for lower states, in our DFT code, 9 runs (70 to 71 atoms): 336 to 4,985 s each on 8 vCPUs (AMD EPYC, Intel Xeon).", "DD-RSH-CAM band edges of the host in our DFT code (14 atoms): 26 s on 16 vCPUs (AMD EPYC).", "DD-RSH-CAM relaxation of the host's own cell in our DFT code (14 atoms): 243 s on 8 vCPUs (Intel Xeon).", "DD-RSH-CAM band edges of the host in our DFT code (14 atoms): 176 s on 8 vCPUs (Intel Xeon).", "HSE06 single point of a reference in our DFT code (4 atoms): 20 s on 8 vCPUs (AMD EPYC).", "r²SCAN single point, with a search for lower states, in our DFT code, 5 runs (70 to 71 atoms): 36 to 222 s each on 8 vCPUs (AMD EPYC, Intel Xeon).", "r²SCAN single point of a reference in our DFT code (4 atoms): 3 s on 8 vCPUs (AMD EPYC)."]}